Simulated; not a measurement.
{"subject": "Segregation of Ge to the coincidence interface of Ru(0001) with N-terminated TiN(111)", "series": ["Guests at the coincidence interface of Ru(0001) with N-terminated TiN(111), in which the guest changes", "Ge at the interfaces of Ru (hcp), in which the other material or the faces that meet changes"], "method": "Plane-wave PAW r²SCAN, at a cutoff of 510 eV, with no spin–orbit coupling, zero-point energy or entropy. The periodic cell has 187 sites and one guest for every 1.01 nm² of the interface, 10.8 Å from its images. Its size is fixed, and its second interface, whose atoms are held, is 12.3 Å away across the Ru. The learned potential PET-MAD proposed forms at the interface from 27 starts. r²SCAN relaxed 7 of those forms, mostly the likeliest to be lowest. The perfect crystal, in a cell of 96 sites, was searched likewise. The starts had the guest both on sites and in holes, and an atom that it replaces goes to the perfect crystal. A guest beside a vacancy wasn't tried, and a large one may lie lower there. Nor was it tried on the sites of the TiN or inside that, where it may lie lower. Relaxations ran to 0.015 eV/Å, looser than the program's default, on 4 k-points with a Gaussian smearing of 0.25 eV. Each energy is a single point on 27 k-points, at a smearing of 0.15 eV, with a search for lower electronic states, extrapolated to no smearing. In those the program solves a few k-points and interpolates to the rest, which isn't its default, and the search's trials take a coarser mesh. The other cells' meshes are about as dense. The other methods are such single points on r²SCAN's lowest structures, scaled to their own volume of Ru: PBEsol (480 eV, lengths × 0.9954) and RPBE (480 eV, lengths × 1.0116). Neighbours are an element's atoms up to 1.25 times as far as its nearest. A segregation energy is a form's energy less that of the guest's lowest form in the perfect crystal, so a negative one means that the interface binds it. Whether the guest would dissolve or precipitate isn't tested.", "known_errors": "In our tests on 6 cases at interfaces, twice the area moved the lowest segregation energy by 0.04 eV on average (8% of the mean size, and at most 0.11 eV), and the change in the work of separation by 0.07 eV on average (8% of the mean size, and at most 0.18 eV). Harder searches on other potentials found a form over 0.05 eV lower, in the bulk or at the interface, in none of 20 random cases, and on the faces in 4 of 20. None of those tests had a compound wire or SiO2. ", "lab_check": "Too few measurements could be compared to pass or fail our segregation energies at interfaces. Against the only one, a loosely measured enthalpy at Al's interface with Al₂O₃, r²SCAN bound the guest too weakly, by 57% of the measured size.", "clean_interface": {"method": "r²SCAN", "surface_cells_of_wire_and_partner": [16, 13], "angle_between_their_shortest_lattice_vectors_deg": 13.9, "wire_strain_percent": 0, "partner_principal_strains_percent": [0.3, 0.3], "wire_thickness_A": 12.3, "partner_thickness_A": 8.9, "wire_atoms_in_a_full_layer": 16, "wire_atoms_added_at_the_interface": 0, "wires_outer_layers": [{"atoms": 16, "spacing_from_the_partners_first_layer_A": 1.81}], "pairs_across_the_interface": {"Ru-N": {"shortest_A": 2.0, "within_2.6_A": {"pairs_per_nm2": 23.7, "mean_A": 2.21}}, "Ru-Ti": {"shortest_A": 2.84, "within_3.67_A": {"pairs_per_nm2": 36.5, "mean_A": 3.27}}}, "work_of_separation_J_m2": 2.63, "work_of_parting_one_layer_within_the_wire_J_m2": 5.77, "found_by": "learned potentials' searches over translations and the number of the wire's atoms, with the lowest forms relaxed in r²SCAN. The orientation and termination were chosen, and the interface was kept sharp."}, "in_the_perfect_crystal": [{"form": "in place of Ru", "r²SCAN": {"site_without_the_guest": {"neighbours": "12 Ru at a mean 2.67 Å", "Voronoi_volume_A3": 13.5}, "guest_to_neighbours_A": {"Ru": [2.66, 2.66, 2.66, 2.66, 2.66, 2.66, 2.73, 2.73, 2.73, 2.73, 2.73, 2.73]}, "guest_Voronoi_volume_A3": 13.9, "largest_move_of_the_host_A": 0.03, "guest_Bader_charge_e": 0.19}}], "at_the_interface": [{"form": "in place of Ru, 0.9 Å from the plane", "such_places_per_nm2": 2.96, "r²SCAN": {"site_without_the_guest": {"neighbours": "1 N at a mean 2.00 Å and 9 Ru at a mean 2.66 Å", "Voronoi_volume_A3": 12.8}, "guest_to_neighbours_A": {"N": [1.95], "Ru": [2.63, 2.68, 2.68, 2.69, 2.69, 2.7, 2.71, 2.71, 2.81]}, "guest_Voronoi_volume_A3": 13.1, "largest_move_of_the_host_A": 0.11, "guest_Bader_charge_e": 0.58, "segregation_energy_eV": -0.32}}, {"form": "in place of Ru, 0.9 Å from the plane", "such_places_per_nm2": 2.96, "r²SCAN": {"site_without_the_guest": {"neighbours": "1 N at a mean 2.03 Å and 9 Ru at a mean 2.67 Å", "Voronoi_volume_A3": 12.9}, "guest_to_neighbours_A": {"N": [2.0], "Ru": [2.56, 2.63, 2.66, 2.67, 2.69, 2.7, 2.7, 2.81, 2.84]}, "guest_Voronoi_volume_A3": 13.0, "largest_move_of_the_host_A": 0.08, "guest_Bader_charge_e": 0.57, "segregation_energy_eV": -0.21}}, {"form": "in place of Ru, 2.9 Å from the plane (the roomiest site)", "such_places_per_nm2": 0.99, "r²SCAN": {"site_without_the_guest": {"neighbours": "12 Ru at a mean 2.68 Å and 1 N at a mean 3.62 Å", "Voronoi_volume_A3": 13.6}, "guest_to_neighbours_A": {"Ru": [2.69, 2.69, 2.69, 2.71, 2.71, 2.71, 2.71, 2.71, 2.71, 2.75, 2.75, 2.76], "N": [3.58]}, "guest_Voronoi_volume_A3": 14.2, "largest_move_of_the_host_A": 0.13, "guest_Bader_charge_e": 0.16, "segregation_energy_eV": -0.15}}, {"form": "in place of Ru, 0.9 Å from the plane", "such_places_per_nm2": 2.96, "r²SCAN": {"site_without_the_guest": {"neighbours": "1 N at a mean 2.10 Å and 9 Ru at a mean 2.66 Å", "Voronoi_volume_A3": 12.7}, "guest_to_neighbours_A": {"N": [2.08], "Ru": [2.56, 2.56, 2.57, 2.66, 2.7, 2.71, 2.73, 2.77, 2.86]}, "guest_Voronoi_volume_A3": 13.0, "largest_move_of_the_host_A": 0.12, "guest_Bader_charge_e": 0.56, "segregation_energy_eV": -0.07}}, {"form": "in place of Ru, 0.8 Å from the plane", "such_places_per_nm2": 2.96, "r²SCAN": {"site_without_the_guest": {"neighbours": "2 N at a mean 2.23 Å, 9 Ru at a mean 2.70 Å and 3 Ti at a mean 3.26 Å", "Voronoi_volume_A3": 12.6}, "guest_off_that_site_A": 0.36, "guest_to_neighbours_A": {"Ru": [2.47, 2.48, 2.51, 2.62, 2.64, 2.77, 2.77, 2.78, 2.83], "N": [2.58, 2.67, 3.01], "Ti": [3.33, 3.63, 3.67]}, "guest_Voronoi_volume_A3": 13.4, "largest_move_of_the_host_A": 0.16, "guest_Bader_charge_e": 0.41, "segregation_energy_eV": -0.07}}, {"form": "in place of Ru, 0.9 Å from the plane", "such_places_per_nm2": 2.96, "r²SCAN": {"site_without_the_guest": {"neighbours": "2 N at a mean 2.34 Å and 9 Ru at a mean 2.66 Å", "Voronoi_volume_A3": 12.6}, "guest_to_neighbours_A": {"N": [2.11], "Ru": [2.54, 2.59, 2.61, 2.61, 2.63, 2.71, 2.73, 2.79, 2.8]}, "guest_Voronoi_volume_A3": 12.9, "largest_move_of_the_host_A": 0.11, "guest_Bader_charge_e": 0.54, "segregation_energy_eV": -0.03}}, {"form": "in place of Ru, 0.9 Å from the plane (the tightest site)", "such_places_per_nm2": 0.99, "r²SCAN": {"site_without_the_guest": {"neighbours": "3 N at a mean 2.43 Å, 9 Ru at a mean 2.67 Å and 1 Ti at a mean 2.84 Å", "Voronoi_volume_A3": 12.4}, "guest_to_neighbours_A": {"Ru": [2.51, 2.51, 2.51, 2.57, 2.57, 2.57, 2.81, 2.81, 2.81], "N": [2.72, 2.72, 2.72], "Ti": [3.14]}, "guest_Voronoi_volume_A3": 13.1, "largest_move_of_the_host_A": 0.12, "guest_Bader_charge_e": 0.42, "segregation_energy_eV": 0.05}}], "lowest_form": {"segregation_energy_eV": {"r²SCAN": -0.32, "PBEsol": -0.35, "RPBE": -0.32}, "agreement": "The methods agree on the sign. In r²SCAN, PBEsol and RPBE the interface binds the guest. They span 0.03 eV, or 9% of the largest."}, "cohesion": {"method": "The cell is parted between its two materials by 13 Å of vacuum, with a dipole correction, and relaxed. The change in the work of separation is the guest's energy on the faces less that in its lowest form at the interface (Rice and Wang's measure), so a positive one strengthens it and a negative one embrittles it. This is ideal brittle parting, with no plasticity, and it matters only as far as the guest gathers there. r²SCAN relaxed 3 of the potential's forms on the faces. The two materials stay joined at the cell's second interface.", "lab_check": "This sort missed its lab check, of the sign of a guest's effect on adhesion. With the guest in the lowest form that counted on either face, r²SCAN (in some cases r²SCAN+rVV10) had the right sign in 12 of 13 cases where it lowers a measured adhesion, and in 6 of 11 where it raises one (3 of 11 before we found values on oxides' faces unsound, and stopped counting them). With the guest kept on the wire's face those were 9 of 13 and 9 of 11. Most of the measurements are loose, and a bare face can be far more reactive than a real one.", "with_the_guest_on_the_face_of_the_wire": {"form": "in place of Ru, in the outermost plane of the face of Ru", "r²SCAN": {"site_without_the_guest": {"neighbours": "9 Ru at a mean 2.66 Å"}, "guest_to_neighbours_A": {"Ru": [2.71, 2.71, 2.72, 2.74, 2.74, 2.74, 2.74, 2.75, 2.75]}, "largest_move_of_the_host_A": 0.05, "guest_Bader_charge_e": 0.04, "change_in_work_function_eV": -0.05, "segregation_energy_eV": -1.64}, "change_in_work_of_separation_eV_per_guest": {"r²SCAN": -1.32, "PBEsol": -1.31, "RPBE": -1.21}, "at_this_coverage": {"r²SCAN": {"J_m2": -0.21, "percent_of_the_clean_work": -7.9}}, "agreement": "The methods agree on the sign. In r²SCAN, PBEsol and RPBE it lowers the work of separation of the interface. They span 0.11 eV, or 8% of the largest."}, "with_the_guest_on_the_face_of_the_other_material": {"form": "added, 1.3 Å beyond the outermost plane of the face of TiN", "r²SCAN": {"guest_to_neighbours_A": {"N": [2.06, 2.06, 2.06]}, "largest_move_of_the_host_A": 0.17, "guest_Bader_charge_e": 1.23, "change_in_work_function_eV": -0.91, "segregation_energy_eV": -1.58}, "change_in_work_of_separation_eV_per_guest": {"r²SCAN": -1.26, "PBEsol": -1.62, "RPBE": -1.17}, "at_this_coverage": {"r²SCAN": {"J_m2": -0.2, "percent_of_the_clean_work": -7.6}}, "agreement": "The methods agree on the sign. In r²SCAN, PBEsol and RPBE it lowers the work of this parting, which isn't the easiest. They span 0.45 eV, or 28% of the largest."}}, "structure": {"about": "The lowest form at the interface, relaxed in r²SCAN, in Å, from the guest outwards. The interface is normal to z.", "cell": [[10.817, 0.0, 0.0], [-5.409, 9.368, 0.0], [0.0, 0.0, 21.232]], "atoms": "Ge 0.00 0.00 0.00; N 0.02 -0.33 1.92; Ru 1.29 -0.73 -2.18; Ru -1.41 -0.72 -2.16; Ru -1.39 -2.29 -0.02; Ru 2.69 0.09 -0.09; Ru 1.24 2.39 -0.09; Ru -1.45 2.27 -0.06; Ru -0.07 1.59 -2.19; Ru 1.42 -2.31 -0.07; Ru -2.81 0.00 -0.06; Ti -0.35 1.35 2.86; N -1.97 1.78 1.84; N 0.89 2.51 1.89; Ti 1.70 -0.86 2.80; Ti -1.22 -1.59 2.83; N -2.84 -1.12 1.71; N 2.95 0.31 1.88; Ru -0.06 -3.08 -2.09; Ru 2.63 1.60 -2.14; N 2.10 -2.50 1.84; N -0.81 -3.26 1.73; Ru -2.79 1.61 -2.12; Ti 2.55 1.99 2.75; Ru -0.06 0.04 -4.26; Ti -3.23 0.57 2.77; N -1.62 0.09 4.12; N 1.30 0.83 4.16; Ru -0.07 -4.54 0.05; Ru 3.99 -0.74 -2.14; Ru 2.65 -3.11 -2.13; N 0.47 -2.07 4.10; Ru 3.92 2.47 -0.07; Ru -2.77 -3.07 -2.11; Ru 4.04 -2.28 -0.07; Ru 1.30 3.95 -2.15; Ru -0.09 4.68 -0.05; Ru -1.42 3.94 -2.11; Ru -4.13 -0.75 -2.11; Ti 0.85 -3.73 2.74; Ru -4.19 2.34 0.05; Ru 1.30 -2.31 -4.26; Ru 2.65 0.05 -4.26; Ru -1.41 -2.30 -4.24; Ti -2.42 3.49 2.72; Ru 1.29 2.39 -4.27; Ru -2.77 0.04 -4.25; Ti 0.48 4.21 2.79; Ru -1.42 2.39 -4.27; N -0.79 3.00 4.11; N -4.91 1.04 1.73; Ru 5.34 0.07 -0.05; Ti 0.05 -0.39 5.34; Ru -2.69 4.67 0.03; Ti 4.65 -0.16 2.79; N 3.39 -1.33 4.10; N -2.45 -2.79 4.08; Ti 3.79 -2.98 2.78; N 5.07 -1.81 1.71; Ti -2.05 -4.49 2.77; N -4.12 3.95 1.55; N 2.12 3.71 4.10; N -3.70 2.27 4.05; Ti -2.05 1.78 5.30; Ti 0.88 2.51 5.34; Ru -4.12 3.95 -2.07; Ru -5.47 1.62 -2.10; N 4.22 1.55 4.09; Ti 2.97 0.35 5.33; N -4.52 -0.61 4.07; Ti -2.89 -1.10 5.29; Ti 2.14 -2.55 5.29; Ti -0.80 -3.25 5.29; Ru 4.00 -2.30 -4.24; Ru -0.05 -4.63 -4.24; Ru 3.99 2.39 -4.25; Ru -4.12 2.39 -4.24; N 2.54 -4.23 4.05; N 4.22 -4.66 1.73; Ru 5.36 -3.09 -2.10; Ru 1.29 -0.74 -6.40; Ti -5.35 2.71 2.75; Ru -0.05 1.61 -6.40; Ru -1.42 -0.73 -6.41; N -0.35 1.30 6.54; N -1.20 -1.58 6.51; N 1.71 -0.85 6.54; Ru 5.35 0.05 -4.23; Ru 2.64 -4.65 -4.25; Ru 6.70 -2.30 -0.03; Ru -0.07 -3.09 -6.38; Ru 2.65 1.60 -6.38; Ru -2.76 1.61 -6.39; Ti -1.18 4.67 5.28; N -3.28 0.58 6.49; N 2.54 2.02 6.54; Ti -4.94 1.04 5.28; N 0.88 -3.74 6.46; Ti 5.06 -1.84 5.29; Ru 2.64 -3.08 -6.40; Ru 4.00 -0.75 -6.41; Ru -2.76 -3.08 -6.41; Ti 6.71 -2.30 2.82; Ru 1.30 3.95 -6.41; N 5.46 -3.50 4.07; Ru -4.11 -0.74 -6.41; Ru -1.41 3.96 -6.40; N -2.44 3.47 6.46; Ti -4.11 3.95 5.25; N 0.47 4.19 6.51; N -7.04 3.19 1.83; Ti -1.63 0.06 7.78; N 4.63 -0.14 6.50; Ti 1.30 0.82 7.91; N 3.80 -3.01 6.49; N -2.04 -4.47 6.49; Ti 0.51 -2.07 7.86; Ru -6.80 3.96 -2.11; Ru 5.35 -4.64 -4.23; Ru 6.70 -2.30 -4.24; N 7.11 -3.96 1.72; N -5.76 4.43 4.06; Ti -0.81 2.95 7.86; Ru -0.06 0.05 -8.53; Ru -5.46 1.60 -6.39; Ru -4.11 3.95 -6.39; Ti 3.42 -1.33 7.78; Ti -2.46 -2.79 7.77; N -5.36 2.74 6.46; Ti 2.10 3.73 7.78; Ru 5.35 -3.08 -6.41; Ru 1.28 -2.29 -8.52; N 0.00 -0.41 8.90; Ru -1.41 -2.29 -8.53; Ti -3.72 2.25 7.82; Ru 2.64 0.03 -8.55; Ru -1.39 2.39 -8.51; Ru 1.31 2.38 -8.55; Ru -2.76 0.05 -8.54; Ti -4.51 -0.62 7.77; Ti 4.20 1.59 7.86; N -2.08 1.74 8.74; Ru 8.01 -4.60 -0.07; Ti 2.57 -4.24 7.82; N 0.88 2.56 8.90; N -0.78 -3.25 8.75; Ti -7.02 3.24 5.28; N 2.19 -2.57 8.74; N 3.01 0.31 8.90; N -2.86 -1.12 8.89; N 6.71 -2.30 6.51; Ru -0.05 -4.65 -8.50; Ru 4.00 2.37 -8.51; Ru 4.00 -2.30 -8.54; Ti 7.13 -3.95 5.29; Ru -4.11 2.39 -8.50; N -1.19 4.66 8.75; Ru 2.64 -4.64 -8.50; Ru 5.34 0.03 -8.53; N -4.96 1.06 8.75; Ti 5.45 -3.49 7.77; Ru -6.81 3.94 -6.39; Ru 8.05 -4.63 -4.24; N -4.11 3.94 8.68; N 5.06 -1.81 8.89; Ru -1.44 -0.72 10.55; Ti -5.77 4.45 7.82; Ru 1.20 -0.76 -10.61; Ru -0.03 1.70 -10.61; Ru -2.68 1.66 -10.56; Ru -0.14 -3.12 -10.57; Ru 2.72 1.53 -10.61; Ru 5.37 -4.64 -8.53; Ru 6.70 -2.30 -8.55; Ru 2.56 -3.05 -10.56; Ru 4.00 -0.78 10.55; Ru 1.34 3.96 10.55; Ru -4.07 -0.75 -10.59; Ru -2.79 -3.11 -10.59; Ru -1.40 4.04 -10.57; N -7.03 3.29 8.74; Ru -5.39 1.55 -10.57; Ru -4.11 3.94 -10.56; N 7.11 -3.97 8.89; Ru 5.34 -3.04 -10.59; Ru 8.06 -4.65 -8.54; Ru -6.80 3.85 -10.56"}, "run_times": ["relaxations with the learned potential PET-MAD, which propose the guest's sites, 3 runs (96 to 187 atoms): 141 to 316 s each on 16 vCPUs (AMD EPYC, Intel Xeon).", "r²SCAN relaxation, 3 runs (96 to 97 atoms): 80 to 413 s each on 8 vCPUs (AMD EPYC).", "r²SCAN single point, with a search for lower electronic states, in the DFT code, 2 runs (96 atoms): 664 to 1,255 s each on 8 vCPUs (AMD EPYC, Intel Xeon).", "PBEsol stresses of the perfect crystal, for its lattice, in the DFT code (2 atoms): 13 s on 16 vCPUs (AMD EPYC).", "PBEsol single point, with a search for lower electronic states, in the DFT code, 2 runs (96 atoms): 578 to 1,049 s each on 8 vCPUs (AMD EPYC, Intel Xeon).", "RPBE stresses of the perfect crystal, for its lattice, in the DFT code (2 atoms): 13 s on 16 vCPUs (AMD EPYC).", "RPBE single point, with a search for lower electronic states, in the DFT code, 2 runs (96 atoms): 464 to 588 s each on 8 vCPUs (AMD EPYC).", "r²SCAN relaxation, 9 runs (187 atoms): 260 to 961 s each on 16 vCPUs (AMD EPYC, AMD EPYC 9755, Intel Xeon, Intel Xeon Platinum 8259CL).", "r²SCAN single point, with a search for lower electronic states, in the DFT code, 8 runs (187 atoms): 1,681 to 2,527 s each on 16 vCPUs (AMD EPYC, AMD EPYC 9755, Intel Xeon 6975P-C).", "PBEsol single point, with a search for lower electronic states, in the DFT code, 3 runs (187 to 188 atoms): 32 to 43 s each on one H100.", "PBEsol single point, with a search for lower electronic states, in the DFT code, 2 runs (187 atoms): 38 to 45 s each on one H200.", "RPBE single point, with a search for lower electronic states, in the DFT code, 3 runs (187 to 188 atoms): 35 to 49 s each on one H100.", "RPBE single point, with a search for lower electronic states, in the DFT code, 2 runs (187 atoms): 40 s each on one H200.", "r²SCAN relaxation (187 atoms): 22 s on one H200.", "r²SCAN relaxation, 4 runs (187 to 188 atoms): 17 to 25 s each on one H100.", "r²SCAN single point, with a search for lower electronic states, in the DFT code (187 atoms): 84 s on one H200.", "r²SCAN single point, with a search for lower electronic states, in the DFT code, 2 runs (187 to 188 atoms): 82 to 129 s each on one H100."]}